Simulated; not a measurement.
{"formula": "ZrC", "space_group": "Fm-3m", "property": "each d shell's own U and V, and the gap and moments with them", "method": {"name": "linear response for U and V in r²SCAN, starting from the crystal as relaxed in r²SCAN", "program": "dft", "settings": {"element": "Zr"}, "run_in": "r²SCAN+U+V", "as_run": ["The DFT code calculated U and V by linear response in r²SCAN, without spin and with no atom moved, and repeated that until they were self-consistent."], "by_quantity": ["band gap: r²SCAN with its own U and V"], "in_general": "U, the repulsion within a d shell, and V, that with the ligands' p shells, come from their occupations' response to shifted levels, self-consistently in r²SCAN, on the ground state's structure and magnetic order. A U belongs to its functional and orbitals, here the 2+ ions'. Gaps missed measured ones by 0.4 eV on average in chlorides, bromides and chalcogenides, and 1 in oxides. MnF₂'s is over 3 eV too narrow. The DFT code calculates the states, their responses and each U and V. Our own scripts take means, gaps and orbitals' shares from its outputs, and the middle of any V that it gives only as a range.", "caveats": ["U and V are calculated, but the orbitals on which they act were chosen here partly for giving gaps nearer to some measured ones, perhaps including this crystal's."]}, "notes": ["The DFT code calculated U and V by linear response in r²SCAN, without spin and with no atom moved, and repeated that until they were self-consistent."], "values": {"mean_U_by_linear_response_in_r²SCAN_in_eV": 3.53, "mean_V_to_the_ligands_by_linear_response_in_r²SCAN_in_eV": 0.81, "band_gap_by_r²SCAN+U+V_in_eV": 0, "band_gap_by_r²SCAN+U_with_its_own_U_and_no_V_in_eV": 0, "largest_moment_of_an_atom_by_r²SCAN+U+V_in_μB": 0}, "structure": {"cell": {"a": 4.711}, "sites": [["Zr", "4a", 0, 0, 0], ["C", "4b", 0.5, 0.5, 0.5]], "relaxed_in": "r²SCAN", "starting_structure": "a measured one from the Crystallography Open Database"}, "notes_on_the_results": {"notes": ["U: Zr 3.53 eV. V: Zr–C 0.81 eV at 2.36 Å.", "Raising the d levels of one Zr atom drives electrons out of its shell at 0.410 per eV with the potential held, and at 0.186 once the other electrons have responded. U is roughly the difference of those two rates' reciprocals.", "Occupations of the natural d orbitals, out of 1: Zr, 2.34 electrons, 0.32 × 2, 0.18 × 3 of each spin.", "Band gap: U and V, the same U alone and plain r²SCAN all give none.", "Within 0.3 eV of the Fermi level the states are 65% C p and 32% Zr d. Here d is counted on the 2+ ions' orbitals.", "The run has no spin, as the ground state has no moments, so its U can't open a Mott gap."]}, "run_times": {"this_calculation": ["r²SCAN+U+V self-consistent Hubbard parameters by DFPT with ground states and bands (2 atoms, 432 k-points, 16-point q-mesh): 26 s on 4 vCPUs (Intel Xeon)."]}}